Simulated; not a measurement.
{"formula": "La5Si3O", "space_group": "I4/mcm", "property": "electric field gradients and quadrupole couplings", "method": {"name": "r²SCAN", "program": "dft", "known_error": "In our tests on 74 crystals, none a known magnet or with a U, 83 quadrupole couplings lay typically 10% from the measured ones, but small ones can be far off, and in four salts with nearly degenerate d orbitals Fe's Mössbauer splittings were mostly 1.6 to 3 times too large."}, "notes": ["The gradients are for atoms at rest. Vzz is the tensor's principal value of largest size. A coupling is the size of eQVzz/h, for the isotope's tabulated quadrupole moment Q (Stone, IAEA, INDC(NDS)-0833, 2021). A site's number counts its element's sites in the structure's order.", "The gradients are those of the magnetic state, whose order, uneven filling of the orbitals or slight distortion can give a site a gradient or an asymmetry that the structure's symmetry forbids. Where it makes a site's atoms differ, the largest is given. An NQR line leaves out the hyperfine field of that order, which would split it."], "caution": "The crystal's structure or ground state is in some doubt; see the notes after the results.", "structure": {"cell": {"a": 8.116, "c": 14.296}, "sites": [["La", "4c", 0, 0, 0], ["La", "16l", 0.1638, 0.6638, 0.1478], ["Si", "4a", 0, 0, 0.25], ["Si", "8h", 0.3824, 0.8824, 0], ["O", "4b", 0, 0.5, 0.25]], "relaxed_in": "r²SCAN", "starting_structure": "a calculated one from the Alexandria database"}, "values": {"sites": {"La1": {"Vzz_1e21_V_per_m2": 13.9, "asymmetry": 0.0, "Vzz_axis": "along c (towards a neighbouring Si)", "isotope": "139La", "quadrupole_coupling_size_MHz": 69.4, "highest_NQR_line_MHz": 14.9}, "La2": {"Vzz_1e21_V_per_m2": -14.9, "asymmetry": 0.74, "Vzz_axis": "towards a neighbouring O", "isotope": "139La", "quadrupole_coupling_size_MHz": 74.0, "highest_NQR_line_MHz": 15.0}, "Si1": {"Vzz_1e21_V_per_m2": 0.64, "asymmetry": 0.0}, "Si2": {"Vzz_1e21_V_per_m2": 3.98, "asymmetry": 0.01}, "O": {"Vzz_1e21_V_per_m2": -0.41, "asymmetry": 0.0, "isotope": "17O", "quadrupole_coupling_size_MHz": 0.253, "highest_NQR_line_MHz": 0.076}}}, "ground_state": {"method": "r²SCAN", "program": "dft", "energy_above_hull_meV_per_atom": 18, "magnetic_order": "ferromagnetic"}, "notes_on_the_results": {"notes": ["At Si1, Si2 and O, a coarser mesh of k-points may change the gradient by up to a quarter, or by 0.04 × 10²¹ V/m² where it is small.", "The remaining notes are on the crystal's structure and ground state.", "DFT often gives a metal weak moments that the real one lacks, so this one's may not be real."]}, "run_times": {"this_property": ["r²SCAN single point with electric field gradients, 2 runs (18 atoms, spin-polarised): 43 s (200 k-points) and 2.7 min (432 k-points) on 16 vCPUs."]}}